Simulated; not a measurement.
{"material": "amorphous Ge₃₄Te₅₃Se₁₃", "nominal_atomic_percent": {"Ge": 34.0, "Se": 13.0, "Te": 53.0}, "how_its_cells_were_made": "A learned potential (a NEP) cooled 6 melts of about 100 atoms (starting temperature 1200 K) at 0.7 K/ps, under 0.3 GPa, and another, PET-MAD, annealed them. VASP, in r²SCAN+rVV10 without spin, then relaxed each glass's atoms and volume at 0 K. The melts were cooled under a load, which was chosen to bring six trial glasses near their measured densities. So fast a quench leaves more disorder than a real glass has, and the composition may really crystallise or unmix.", "cells": 6, "density": {"method": "The volume that VASP's r²SCAN+rVV10 gave after the learned potential's quench.", "known_error": "It was about 4% under the measured density in 32 chalcogenide glasses and films.", "g_per_cm3": 5.24}, "thermal_conductivity": {"method": "Calculated by the harmonic theory of Allen and Feldman, in r²SCAN+rVV10 without spin, by our plane-wave PAW DFT code. That relaxed each cell's atoms again at its volume, to 0.003 eV/Å, and found its force constants by perturbation theory, at 300 eV and Γ. They were interpolated to 4×4×4 wavevectors, with the long-ranged forces of the Born charges. Those forces are left out in cell 1, and the levels there are smeared by 0.05 eV. A mode's diffusivity sums its couplings to the others by the heat flux, and we gave that sum's delta function a Gaussian's standard deviation of 0.3 to 0.31 meV, which is four spacings of the lower half of the modes. The modes have Bose–Einstein statistics, and the structure is frozen at every temperature. Anharmonicity, the long free paths of sound waves, any electrons' heat and a film's interfaces are left out.", "known_error": "It usually reads low, and it failed its check on changes. For about 35 chalcogenide glasses and films at room temperature, it gave a median of about 0.75 of the measured value, and 0.6 to 1.15 for eight in ten. Most bulk selenides read about 0.7, as did Ge₂Sb₂Te₅, the best-measured film, while one laboratory's films and two Te-rich glasses mostly read high. It followed the changes among bulk Ge–Ga–Se glasses, but among like tellurides it did worse than assuming none. Other temperatures are unchecked, and many such glasses soften or crystallise below 600 K.", "numerical_tests": "In tests on about ten chalcogenide cells, another k-point moved the value at 300 K by up to 4%, and the recommended 500 eV by about 1% at most. Leaving out the Born charges' forces lowered it by 2 to 6%. VASP's force constants, with our own sum, gave 7% more in one cell. Twice the atoms moved GeSe₂'s by −1 ± 3%.", "at_300_k_w_per_m_k": 0.14, "its_standard_error_over_the_cells": 0.002, "by_cell_at_300_k_w_per_m_k": {"1": 0.133, "2": 0.138, "3": 0.138, "4": 0.145, "5": 0.143, "6": 0.141}, "thermal_diffusivity_at_300_k_mm2_per_s": 0.114, "by_temperature_w_per_m_k": {"100 K": 0.131, "150 K": 0.136, "200 K": 0.138, "250 K": 0.139, "300 K": 0.14, "400 K": 0.14, "500 K": 0.141, "600 K": 0.141}, "notes_on_the_results": {"cautions": ["Cell 1: Its response to a field was very uneven, or off by over 10% by the program's estimate, so it was run again without the field."]}}, "minimum_thermal_conductivity": {"method": "Cahill and Pohl's formula, for comparison, with the speeds of sound from Voigt's averages of VASP's r²SCAN+rVV10 elastic constants. For those a learned potential proposed how the ions follow a strain.", "known_error": "It reads high. For about 35 chalcogenides, the value at 300 K was a median 1.3 times the measured one, and 1.1 to 2.1 for eight in ten. Such cells' Young's moduli average about 14% under the measured ones, so the speeds are probably a little low.", "longitudinal_and_transverse_speeds_km_per_s": [2.39, 1.32], "at_300_k_w_per_m_k": 0.27, "at_high_temperature_w_per_m_k": 0.27}, "thermodynamics": {"method": "Our harmonic sums over the same r²SCAN+rVV10 modes of our DFT code, at constant volume.", "known_error": "They weren't checked against measurements. They leave out anharmonicity, expansion, the glass transition and the configurational entropy.", "heat_capacity_j_per_g_k": {"100 K": 0.187, "150 K": 0.213, "200 K": 0.225, "250 K": 0.231, "300 K": 0.235, "400 K": 0.238, "500 K": 0.24, "600 K": 0.241}, "vibrational_entropy_at_300_k_j_per_k_and_mole_of_atoms": 45.4, "zero_point_energy_mev_per_atom": 21.9}, "vibrations": {"method": "Our sums over the same harmonic r²SCAN+rVV10 modes and Allen–Feldman diffusivities of our DFT code, with the cells pooled. A participation ratio is 1 where all atoms share a mode's energy equally.", "known_error": "They weren't checked against measurements. In four cells of various glasses, VASP's wavenumbers agreed within about 5 cm⁻¹ (root mean square). So small a cell describes the lowest band poorly, and overstates a localised mode's participation ratio.", "columns": ["per cent of the modes", "their mean diffusivity in mm²/s", "per cent of the conductivity at 300 K", "their mean participation ratio at Γ", "per cent of the infrared intensity at Γ, by the Born charges of cells 2, 3, 4, 5 and 6"], "by_wavenumber_per_cm": {"0 to 20": [2.4, 0.535, 11.8, 0.36, 0.5], "20 to 40": [10.2, 0.283, 26.3, 0.44, 3.6], "40 to 60": [14.2, 0.195, 25.2, 0.46, 5.5], "60 to 80": [15.1, 0.14, 19.1, 0.46, 7.8], "80 to 100": [10.9, 0.088, 8.6, 0.37, 6.5], "100 to 120": [5.1, 0.042, 1.9, 0.19, 7.7], "120 to 140": [6.4, 0.03, 1.7, 0.18, 9.6], "140 to 160": [6.3, 0.027, 1.5, 0.15, 9.6], "160 to 180": [5.1, 0.019, 0.8, 0.1, 7.7], "180 to 200": [4.8, 0.014, 0.6, 0.09, 8.6], "200 to 220": [6.5, 0.022, 1.2, 0.11, 11.1], "220 to 240": [6.1, 0.018, 0.9, 0.1, 11.1], "240 to 260": [3.1, 0.009, 0.2, 0.06, 5.5], "260 to 280": [2.9, 0.005, 0.1, 0.06, 4.5], "280 to 300": [0.8, 0.002, 0.0, 0.04, 0.9]}}, "dielectric_response": {"method": "Perturbation theory in r²SCAN+rVV10 by our DFT code, on one shifted k-point, with the ions' part from the harmonic modes at Γ. One soft mode can dominate that part in a cell, so these are medians over cells 2, 3, 4, 5 and 6.", "known_error": "These weren't checked against measurements, and defect levels in a quenched cell's gap can inflate them. In 99 chalcogenide cells the electronic constant was a median 6% above that of a method in VASP, and the static one 9%. In cells 2, 3, 4, 5 and 6, the program warned that the k-points may be too few for this response.", "electronic_dielectric_constant": 15.7, "static_dielectric_constant": 27.0, "mean_born_charges_e": {"Ge": 2.23, "Se": -1.94, "Te": -0.91}}, "run_times": ["r²SCAN+rVV10 relaxation, perturbation theory with a field and Allen–Feldman sums in our DFT code, 6 runs (100 atoms): 1,143 to 2,910 s each on 16 vCPUs (AMD EPYC).", "r²SCAN+rVV10 relaxation, perturbation theory and Allen–Feldman sums in our DFT code (100 atoms): 2,629 s on 16 vCPUs (AMD EPYC)."]}